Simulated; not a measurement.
{"formula": "Ce6Si4S17", "space_group": "P-1", "property": "the gap and the moments in a hybrid functional", "method": {"name": "a hybrid functional, starting from the crystal as relaxed in r²SCAN", "program": "dft", "settings": {"hybrid": "B3LYP"}, "run_in": "B3LYP", "as_run": ["The DFT code calculated the crystal as relaxed in r²SCAN, with no atom moved and in its magnetic order, in B3LYP, which has 20% exact exchange at every range, with parameters fitted to molecules."], "in_general": "Bands and any moments are made self-consistent in the hybrid from the ground state's magnetic order, with atoms held and without spin–orbit coupling. The less a crystal screens, the more exact exchange it needs. In our tests against 125 nonmagnetic solids' measured gaps, HSE06 was mostly nearer where PBE0 gave under 5 eV, which averaged 0.5 too wide. PBE0 was nearer above. Beyond 6.5 eV both fell short. The DFT code gives the levels and the moments, and our own scripts find the band edges among them."}, "notes": ["The DFT code calculated the crystal as relaxed in r²SCAN, with no atom moved and in its magnetic order, in B3LYP, which has 20% exact exchange at every range, with parameters fitted to molecules."], "structure": {"cell": {"a": 9.004, "b": 10.058, "c": 14.372, "alpha": 82.14, "beta": 86.82, "gamma": 89.3}, "sites": [["Ce", "2i", 0.0209, 0.2692, 0.4591], ["Ce", "2i", 0.0826, 0.5804, 0.1668], ["Ce", "2i", 0.1057, 0.8827, 0.8176], ["Ce", "2i", 0.3311, 0.9124, 0.342], ["Ce", "2i", 0.3686, 0.5671, 0.6759], ["Ce", "2i", 0.4472, 0.2376, 0.0009], ["Si", "2i", 0.231, 0.9384, 0.0985], ["Si", "2i", 0.2488, -0.0021, 0.5842], ["Si", "2i", 0.2513, 0.5589, 0.9241], ["Si", "2i", 0.2741, 0.5586, 0.3938], ["S", "2i", 0.0101, 0.8737, 0.1141], ["S", "2i", 0.0152, 0.9934, 0.6232], ["S", "2i", 0.0424, 0.6474, 0.9524], ["S", "2i", 0.0696, 0.6445, 0.7219], ["S", "2i", 0.1063, 0.7003, 0.3456], ["S", "2i", 0.1861, 0.4819, 0.5314], ["S", "2i", 0.2482, 0.1133, 0.1667], ["S", "2i", 0.2568, 0.3858, 0.8521], ["S", "2i", 0.2945, 0.8072, 0.5408], ["S", "2i", 0.2983, 0.4112, 0.3039], ["S", "2i", 0.3084, 0.1316, 0.4632], ["S", "2i", 0.3212, 0.9814, 0.9572], ["S", "2i", 0.3395, 0.4999, 0.0569], ["S", "2i", 0.3557, 0.0256, 0.7061], ["S", "2i", 0.3666, 0.7839, 0.1657], ["S", "2i", 0.3833, 0.7097, 0.8402], ["S", "2i", 0.4809, 0.6539, 0.3943]], "relaxed_in": "r²SCAN", "starting_structure": "a measured one from the Crystallography Open Database"}, "values": {"band_gap_by_B3LYP_in_eV": 3.82}, "notes_on_the_results": {"notes": ["Band gap (B3LYP): 3.82 eV, direct, at Γ. Both edges belong to the majority spin. The valence bands are as high at the zone-boundary point k = (0, 0.5, 0), to within 0.01 eV. The conduction bands are as low at the zone-boundary point k = (0.5, 0, 0.5), to within 0.01 eV. r²SCAN's own gap is 0.58 eV, and direct. Here k is in the reciprocal axes of the conventional cell.", "Moments in B3LYP: Ce1 0.98 (0.98 before), Ce2 0.99 (0.99 before), Ce3 0.99 (1.00 before), Ce4 0.99 (1.00 before), Ce5 0.99 (1.00 before), Ce6 0.99 (1.00 before) μB, with a net moment of 2.00 μB per formula unit."]}, "run_times": {"this_calculation": ["B3LYP single point, with its SCF unconverged, 2 runs (54 atoms, 4 k-points, spin-polarised): 2.8 to 5.2 min each on 32 vCPUs (AMD EPYC).", "PBEsol+U single point, with its SCF unconverged, 2 runs (54 atoms, 4 k-points, spin-polarised): 7.7 to 25 min each on 16 vCPUs (AMD EPYC).", "PBEsol+U single point, 2 runs (54 atoms, 4 k-points, spin-polarised): 43 s to 25 min each on 16 vCPUs (AMD EPYC).", "PBEsol+U search for the lowest filling of the orbitals (54 atoms, 4 k-points, spin-polarised, light settings): 17 min on 16 vCPUs (AMD EPYC).", "B3LYP single point (54 atoms, 4 k-points, spin-polarised): 44 min on 32 vCPUs (AMD EPYC).", "B3LYP single point with band energies (54 atoms, 4 k-points, bands at 6 k-points, spin-polarised): 4.6 h on 32 vCPUs (AMD EPYC).", "Together these used 195 vCPU-hours."]}}